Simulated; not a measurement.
{"series": "Core levels after a step on β-Si₃N₄(0001) with 6.0 NH₂ and 6.0 NH per nm²: a precursor of Zr binds at N–H and loses NMe₂ as HNMe₂", "what_changes": "the rest of the precursor", "about": "These values are gathered from the members' own records, and the series may have further members that aren't given here. A pair of members is compared in the methods that have both. The methods disagree on it if two put it in opposite orders, each by more than any stated margin, and it's otherwise too close to tell if one is within that margin. Signs are counted likewise. A percentage is null where the mean size is within the margin. Agreement between methods doesn't show that they're right.", "quantities": [{"quantity": "Zr 3d5/2 binding energy from the clean face's vacuum level, in eV", "methods_and_checks": ["Plane-wave PAW DFT in VASP 6.6.1, as the difference of total energies with and without a core hole, corrected on a surface for the hole's periodic images. Each functional takes the same structure, which r²SCAN+rVV10 in our DFT code relaxed, mostly from a learned potential's proposal. Each element's binding energies are tied to one measured line, so the functionals' agreement on their size shows little, and it's their changes between members that test them. The runs have a frozen core, and on our test molecules r²SCAN's 2p shifts of Al, Si, P and S were on average 6 to 7% larger than all-electron PySCF's, by up to 0.6 eV, and some metals' were off by as large a share or more. A small shift whose initial- and final-state parts nearly cancel can be off by a larger one. A member with unlike atoms of an element gives the sort that its note names. Unless the quantity names an element, that atom can be of another element from one member to the next, as the one that binds comes first. Outside metals each face has its own zero, its vacuum level, so a change of binding energy between faces includes that of their potentials, and spectra wouldn't show it as it stands. Members can differ in their site and coverage, and their own records have the known errors."], "members": [{"member": "Zr(NMe₂)₄", "note": "3d5/2 of Zr in C6H18N3Zr, bonded to 3 N, and to 2 N of the surface; its sort is unchecked against measurements", "r²SCAN": 184.18, "HSE06": 184.18, "PBEsol": 183.86}, {"member": "ZrCp(NMe₂)₃", "note": "3d5/2 of Zr in C9H17N2Zr, bonded to 2 N and 5 C, and to N of the surface; its sort is unchecked against measurements", "r²SCAN": 184.66, "HSE06": 184.57, "PBEsol": 184.36}], "agreement": {"margin": 0.1, "all methods": {"on_each_member's_sign": {"agree": 2, "disagree": 0}, "on_each_pair's_order": {"agree": 1, "disagree": 0}}, "HSE06 against r²SCAN": {"on_each_member's_sign": {"agree": 2, "disagree": 0}, "on_each_pair's_order": {"agree": 1, "disagree": 0}, "mean_difference": -0.045, "mean_absolute_difference_as_percent_of_the_mean_size": 0.0, "mean_absolute_difference_in_changes_between_members_as_percent_of_their_mean_size": 18.8}, "PBEsol against r²SCAN": {"on_each_member's_sign": {"agree": 2, "disagree": 0}, "on_each_pair's_order": {"agree": 1, "disagree": 0}, "mean_difference": -0.31, "mean_absolute_difference_as_percent_of_the_mean_size": 0.2, "mean_absolute_difference_in_changes_between_members_as_percent_of_their_mean_size": 4.2}}}, {"quantity": "N 1s binding energy from the clean face's vacuum level, in eV", "methods_and_checks": ["Plane-wave PAW DFT in VASP 6.6.1, as the difference of total energies with and without a core hole, corrected on a surface for the hole's periodic images. Each functional takes the same structure, which r²SCAN+rVV10 in our DFT code relaxed, mostly from a learned potential's proposal. Each element's binding energies are tied to one measured line, so the functionals' agreement on their size shows little, and it's their changes between members that test them. The runs have a frozen core, and on our test molecules r²SCAN's 2p shifts of Al, Si, P and S were on average 6 to 7% larger than all-electron PySCF's, by up to 0.6 eV, and some metals' were off by as large a share or more. A small shift whose initial- and final-state parts nearly cancel can be off by a larger one. A member with unlike atoms of an element gives the sort that its note names. Unless the quantity names an element, that atom can be of another element from one member to the next, as the one that binds comes first. Outside metals each face has its own zero, its vacuum level, so a change of binding energy between faces includes that of their potentials, and spectra wouldn't show it as it stands. Members can differ in their site and coverage, and their own records have the known errors."], "members": [{"member": "Zr(NMe₂)₄", "note": "1s of N in C6H18N3Zr, bonded to 2 C and Zr; its sort is unchecked against measurements", "r²SCAN": 401.21, "HSE06": 401.24, "PBEsol": 401.39}, {"member": "ZrCp(NMe₂)₃", "note": "1s of N in C9H17N2Zr, bonded to 2 C and Zr; its sort is unchecked against measurements", "r²SCAN": 401.86, "HSE06": 401.86, "PBEsol": 402.03}], "agreement": {"margin": 0.1, "all methods": {"on_each_member's_sign": {"agree": 2, "disagree": 0}, "on_each_pair's_order": {"agree": 1, "disagree": 0}}, "HSE06 against r²SCAN": {"on_each_member's_sign": {"agree": 2, "disagree": 0}, "on_each_pair's_order": {"agree": 1, "disagree": 0}, "mean_difference": 0.015, "mean_absolute_difference_as_percent_of_the_mean_size": 0.0, "mean_absolute_difference_in_changes_between_members_as_percent_of_their_mean_size": 4.6}, "PBEsol against r²SCAN": {"on_each_member's_sign": {"agree": 2, "disagree": 0}, "on_each_pair's_order": {"agree": 1, "disagree": 0}, "mean_difference": 0.175, "mean_absolute_difference_as_percent_of_the_mean_size": 0.0, "mean_absolute_difference_in_changes_between_members_as_percent_of_their_mean_size": 1.5}}}, {"quantity": "C 1s binding energy from the clean face's vacuum level, in eV", "methods_and_checks": ["Plane-wave PAW DFT in VASP 6.6.1, as the difference of total energies with and without a core hole, corrected on a surface for the hole's periodic images. Each functional takes the same structure, which r²SCAN+rVV10 in our DFT code relaxed, mostly from a learned potential's proposal. Each element's binding energies are tied to one measured line, so the functionals' agreement on their size shows little, and it's their changes between members that test them. The runs have a frozen core, and on our test molecules r²SCAN's 2p shifts of Al, Si, P and S were on average 6 to 7% larger than all-electron PySCF's, by up to 0.6 eV, and some metals' were off by as large a share or more. A small shift whose initial- and final-state parts nearly cancel can be off by a larger one. A member with unlike atoms of an element gives the sort that its note names. Unless the quantity names an element, that atom can be of another element from one member to the next, as the one that binds comes first. Outside metals each face has its own zero, its vacuum level, so a change of binding energy between faces includes that of their potentials, and spectra wouldn't show it as it stands. Members can differ in their site and coverage, and their own records have the known errors."], "members": [{"member": "Zr(NMe₂)₄", "note": "1s of C in C6H18N3Zr, bonded to 3 H and N; its sort is unchecked against measurements", "r²SCAN": 289.17, "HSE06": 289.18, "PBEsol": 289.16}, {"member": "ZrCp(NMe₂)₃", "note": "1s of C in C9H17N2Zr, bonded to H, 2 C and Zr; its sort is unchecked against measurements", "r²SCAN": 288.95, "HSE06": 289.05, "PBEsol": 289.0}], "agreement": {"margin": 0.1, "all methods": {"on_each_member's_sign": {"agree": 2, "disagree": 0}, "on_each_pair's_order": {"agree": 1, "disagree": 0}}, "HSE06 against r²SCAN": {"on_each_member's_sign": {"agree": 2, "disagree": 0}, "on_each_pair's_order": {"agree": 1, "disagree": 0}, "mean_difference": 0.055, "mean_absolute_difference_as_percent_of_the_mean_size": 0.0, "mean_absolute_difference_in_changes_between_members_as_percent_of_their_mean_size": 40.9}, "PBEsol against r²SCAN": {"on_each_member's_sign": {"agree": 2, "disagree": 0}, "on_each_pair's_order": {"agree": 1, "disagree": 0}, "mean_difference": 0.02, "mean_absolute_difference_as_percent_of_the_mean_size": 0.0, "mean_absolute_difference_in_changes_between_members_as_percent_of_their_mean_size": 27.3}}}, {"quantity": "shift from the substrate's own line, of a surface atom that the species has changed, in eV", "methods_and_checks": ["Plane-wave PAW DFT in VASP 6.6.1, as the difference of total energies with and without a core hole, corrected on a surface for the hole's periodic images. Each functional takes the same structure, which r²SCAN+rVV10 in our DFT code relaxed, mostly from a learned potential's proposal. Each element's binding energies are tied to one measured line, so the functionals' agreement on their size shows little, and it's their changes between members that test them. The runs have a frozen core, and on our test molecules r²SCAN's 2p shifts of Al, Si, P and S were on average 6 to 7% larger than all-electron PySCF's, by up to 0.6 eV, and some metals' were off by as large a share or more. A small shift whose initial- and final-state parts nearly cancel can be off by a larger one. A member with unlike atoms of an element gives the sort that its note names. Unless the quantity names an element, that atom can be of another element from one member to the next, as the one that binds comes first. Outside metals each face has its own zero, its vacuum level, so a change of binding energy between faces includes that of their potentials, and spectra wouldn't show it as it stands. Members can differ in their site and coverage, and their own records have the known errors."], "members": [{"member": "Zr(NMe₂)₄", "note": "1s of surface N bonded to H and Si, and to Zr of the species; its sort is unchecked against measurements", "r²SCAN": -0.3, "HSE06": -0.27, "PBEsol": -0.28}, {"member": "ZrCp(NMe₂)₃", "note": "1s of surface N bonded to H and Si, and to Zr of the species; its sort is unchecked against measurements", "r²SCAN": -0.18, "HSE06": -0.19, "PBEsol": -0.19}], "agreement": {"margin": 0.1, "all methods": {"on_each_member's_sign": {"agree": 2, "disagree": 0}, "on_each_pair's_order": {"agree": 0, "disagree": 0, "too_close_to_tell": 1}}, "HSE06 against r²SCAN": {"on_each_member's_sign": {"agree": 2, "disagree": 0}, "on_each_pair's_order": {"agree": 0, "disagree": 0, "too_close_to_tell": 1}, "mean_difference": 0.01, "mean_absolute_difference_as_percent_of_the_mean_size": 8.3, "mean_absolute_difference_in_changes_between_members_as_percent_of_their_mean_size": 33.3}, "PBEsol against r²SCAN": {"on_each_member's_sign": {"agree": 2, "disagree": 0}, "on_each_pair's_order": {"agree": 0, "disagree": 0, "too_close_to_tell": 1}, "mean_difference": 0.005, "mean_absolute_difference_as_percent_of_the_mean_size": 6.2, "mean_absolute_difference_in_changes_between_members_as_percent_of_their_mean_size": 25.0}}}]}